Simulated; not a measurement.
{"formula": "Pt2SbS6", "space_group": "C2/m", "property": "Mössbauer parameters", "of": {"nucleus": "121Sb"}, "method": {"name": "r²SCAN+rVV10", "program": "dft", "known_error": "In our tests its isomer shifts missed 16 measured ones by 0.5 mm/s on average, and its quadrupole couplings missed 83 measured ones of various elements, three of them Sb's, by 10% in the median."}, "notes": ["The parameters are for atoms at rest. Velocities are for the γ ray of 37.13 keV. The coupling is eQVzz, for the ground level's tabulated quadrupole moment Q of −543 mb (Stone, IAEA, INDC(NDS)-0833, 2021).", "The isomer shift is against InSb, from the density at the nucleus by a straight line that is fitted to the measured shifts of 16 sites. In our tests that line put InSb itself at +0.47 mm/s, and not at zero. How well it ranks similar crystals hasn't been tested.", "Spin–orbit coupling is left out, which can move the gradients at and beside Pt and Sb. In our tests it moved some heavy elements' by next to nothing, and Bi's in Bi₂Se₃ by over half."], "values": {"sites": {"Sb": {"isomer_shift_mm_per_s": -3.97, "quadrupole_coupling_mm_per_s": -3.53, "Vzz_1e21_V_per_m2": 8.04, "asymmetry": 0.19, "Vzz_axis": "at 61° to its shortest bond (to S)"}}}, "structure": {"cell": {"a": 11.386, "b": 3.563, "c": 10.064, "beta": 113.82}, "sites": [["Pt", "4i", 0.3299, 0, 0.6618], ["Sb", "2a", 0, 0, 0], ["S", "4i", 0.0153, 0, 0.2683], ["S", "4i", 0.3225, 0, 0.4224], ["S", "4i", 0.3174, 0, 0.8939]], "relaxed_in": "r²SCAN+rVV10", "starting_structure": "a calculated one from the Alexandria database"}, "ground_state": {"method": "r²SCAN+rVV10", "program": "dft", "energy_above_hull_meV_per_atom": 50, "magnetic_order": "none"}, "notes_on_the_results": {"notes": ["By Löwdin's projections, Sb's valence shell holds 1.72 s and 2.37 p electrons, of which the p orbital along the axis of Vzz holds 0.75 electrons, and the two across it 0.81 each on average. These counts move charge from anions to cations, so they compare only between sites with like neighbours, and to about 0.03 electron. In our tests an imbalance of under 0.2 electron followed the gradient poorly. In a few test crystals an s electron was worth about −19 mm/s of shift, and a p electron +1."]}, "run_times": {"this_property": ["r²SCAN+rVV10 single point with electric field gradients, 2 runs (9 atoms): 16 s (972 k-points) and 31 s (2,304 k-points) on 16 vCPUs (AMD EPYC).", "r²SCAN+rVV10 single point (9 atoms, 540 k-points): 19 s on 16 vCPUs (AMD EPYC).", "Together these used 18 vCPU-minutes."]}}